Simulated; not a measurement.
{"formula": "BaIr", "space_group": "R-3m", "property": "magnetic ground state among collinear orders", "method": {"name": "r²SCAN+rVV10", "program": "dft", "known_error": "On metals with no moment on V to Ni or in an f shell in our tests, it told rightly whether a magnet has a net moment or is an antiferromagnet in 4 of 7, gave moments to 7 of 18 that have no magnetic order, and made weak magnets' moments several times too large. Its competing phases and elements may have used one too. Put on one zero, their energies agreed within 0.13 meV per atom in nine of ten, but about one magnetic run in fifty ended in another state."}, "notes": ["The moments are spins alone, and a site's is that within a sphere whose radius is about 0.4 of its atom's shortest bond.", "The values with spin–orbit coupling rest on a further run, with no atom moved and the spins started along c. All the others leave it out.", "The magnetic orders were compared without spin–orbit coupling, which is strong on Ir, and can change which is lowest.", "r²SCAN+rVV10 can give a metal moments that are too large, or that the real one lacks, and can choose the wrong order."], "caution": "Some of these results are doubtful; see the notes after them.", "structure": {"cell": {"a": 4.372, "c": 25.772}, "sites": [["Ba", "6c", 0, 0, 0.0824], ["Ir", "6c", 0, 0, 0.3332]], "relaxed_in": "r²SCAN+rVV10", "starting_structure": "a calculated one from the Alexandria database"}, "values": {"magnetic_order": "ferromagnetic", "kind_of_order_is_decided_in_this_method": true, "net_moment_μB_per_formula_unit": 0.86, "magnetisation_T": 0.14, "site_moments_μB": {"Ba": 0.04, "Ir": 0.51}, "spin_polarisation_at_fermi_level_percent": -26, "with_spin_orbit": {"sizes_of_spin_moments_μB": {"Ir": 0.48}, "net_spin_moment_μB_per_formula_unit": 0.83}, "without_it_on_the_same_k_points": {"sizes_of_spin_moments_μB": {"Ir": 0.44}, "net_spin_moment_μB_per_formula_unit": 0.12}, "list_of_orders": [{"order": "parallel spins", "energy_meV_per_magnetic_atom": 0}, {"order": "spins opposed in half of the Ir–Ir pairs at 8.70 Å", "energy_meV_per_magnetic_atom": 16.8}, {"order": "spins opposed in all of the Ir–Ir pairs at 8.70 Å", "energy_meV_per_magnetic_atom": 33}, {"order": "no moments", "energy_meV_per_magnetic_atom": 55}]}, "ground_state": {"method": "r²SCAN+rVV10", "program": "dft", "energy_above_hull_meV_per_atom": 37}, "notes_on_the_results": {"notes": ["By their coarse meshes of k-points, the list's energies can be several meV off.", "The polarisation is averaged over about 0.1 eV, and is negative since it favours the minority spin.", "Another structure of this formula, one built by analogy with a form of BaPt, in space group P6_3/mmc, lies 16 meV per atom below the crystal.", "This is the lowest state found from 11 collinear starts. The list's distances and energies, per Ir, are from rougher runs with fewer k-points, on the structure relaxed from parallel spins. With the two compared states relaxed and with the full k-points, the best other state of short period (spins opposed in all of the pairs at 8.70 Å) lies 33 meV per Ir higher. An order that turns over less often, as with two layers up and two down, or unevenly, as with one spin in four, lies closer to parallel spins, at +16.1 meV per Ir with the full k-points, but isn't counted as the best other state.", "Its states at the Fermi level have no value with spin–orbit coupling, since the ground state and the further runs with it and without it don't all have the same net moment, which may or may not be the coupling's doing."]}}